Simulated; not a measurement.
{"formula": "CeBr3", "space_group": "P6_3/m", "property": "band gap and magnetic moments under pressure", "method": {"name": "r²SCAN+U (U = 1 eV on Ce), from cells of slightly less and more volume with the shape and atoms relaxed, at 0 K", "program": "dft", "known_error": "In our tests of r²SCAN on nine mostly stiff crystals without moments, the gap's dE/d ln V was on average 1.0 eV from the measured one and its dE/dP 7 meV per GPa, though a soft crystal's error per GPa can be many times that, and those tests say nothing of a magnet's slopes."}, "notes": ["The remaining notes are on the crystal's structure and ground state.", "In our tests on UO₂, CeO₂ and CeF₃, the gap in r²SCAN+U was about 1 to 3 eV too narrow (against the measured gaps in Chen and Kaltsoyannis, J. Phys. Chem. C 126, 11426, 2022; Lukens et al., Chemical Science, 2023; and Itoh et al., Journal of Luminescence, 2009).", "r²SCAN+U can choose the wrong magnetic order, or give one to a crystal that really has none."], "caution": "Some of these results are doubtful; see the notes after them.", "structure": {"cell": {"a": 8.084, "c": 4.43}, "sites": [["Ce", "2c", "1/3", "2/3", 0.25], ["Br", "6h", 0.389, 0.0885, 0.25]], "relaxed_in": "r²SCAN+U (U = 1 eV on Ce)", "starting_structure": "a calculated one from the Materials Project"}, "values": {"gap_slope_with_pressure_meV_per_GPa": 11.6, "gap_slope_with_log_volume_eV": -0.31, "least_direct_gap_slope_with_log_volume_eV": -0.07, "log_moment_slope_with_log_volume": 0.03, "hydrostatic_bulk_modulus_GPa": 26.8}, "ground_state": {"method": "r²SCAN+U", "program": "dft", "energy_above_hull_meV_per_atom": 0, "band_gap_eV": 1.93, "magnetic_order": "ferromagnetic", "kind_of_order_is_decided_in_this_method": false}, "notes_on_the_results": {"notes": ["With 2% less and more volume (steps of 0.02 in ln V), and the shape and atoms relaxed, in the same magnetic order, the pressure changes by +0.58 and −0.49 GPa, which is a bulk modulus of 26.8 GPa. Each 1% of volume changes a by 0.55% and c by −0.10%.", "The r²SCAN+U gap changes by +6 meV when squeezed and by −7 meV when stretched, so dE/d ln V is −0.31 eV and dE/dP is 11.6 meV per GPa.", "The least direct gap changes by +1 meV when squeezed and by −2 meV when stretched, so its dE/d ln V is −0.07 eV and its dE/dP is 2.5 meV per GPa.", "The integral of the spin density's size, which is 0.28 μB per atom, changes by −0.07% when squeezed and by +0.07% when stretched, so d ln m/d ln V is 0.03. The net moment doesn't change.", "A slope of under 1 eV in the volume is within the method's error, so even its sign is unsure.", "The remaining notes are on the crystal's structure and ground state.", "The magnetic order is undecided, since the lowest states are too close to rank with confidence.", "The gap depends on the order: in r²SCAN+U and on the same k-points, another state, with opposed spins and no net moment, has a gap that is 0.09 eV wider."]}, "run_times": {"this_property": ["r²SCAN+U relaxation in a fixed cell, 7 runs (8 atoms, 225 k-points, spin-polarised): from 41 s (1 step) to 92 s (3 steps) on 16 vCPUs (AMD EPYC), summing to 7.7 min.", "r²SCAN+U single point with band energies, 3 runs (8 atoms, 225 k-points, spin-polarised): from 31 s (bands at 38 k-points) to 42 s (bands at 39 k-points) on 16 vCPUs (AMD EPYC), summing to 1.9 min.", "Together these used 2.6 vCPU-hours."]}}